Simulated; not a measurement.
{"material": "amorphous Ti₀.₈Y₀.₂O₁.₉ on InGaP₂", "family": "amorphous insulators on silicon, germanium and other cubic channels", "design": {"channel": "InGaP2", "host": "Ti", "guest": "Y", "share": 0.2, "nitrogen": 0}, "what": "one periodic stack of amorphous Ti₀.₈Y₀.₂O₁.₉ and InGaP₂(001), with two interfaces", "formula": "Ga24In24Ti40Y10O107P40", "method": "A stack is periodic, with two abrupt interfaces on InGaP₂(001), and has no native oxide, interlayer, hydrogen or fixed charge. Both of the channel's faces end in Ga and In. The insulator has just enough extra anions to take the electrons of the faces' cut bonds. The channel is an unstrained, ordered cell of eight atoms, and not a random alloy. The insulator was melted and quenched between the faces by the learned potential PET-MAD, with every mass set to 25 u, under restraints that keep the channel whole, its back bonds free of anions, the anions apart and the film unpolarised. Then r²SCAN relaxed it for up to about eight steps at one k-point, with the channel's inner planes held, and lined up the two sides by the potentials at their atoms. The insulator's edges are medians over 6 cells of the glass alone, which PET-MAD quenched and r²SCAN relaxed. They are from PBE0 with 1/ε∞ of exact exchange, in one snapshot of PET-MAD's zero-point and 300 K vibrations. The channel's edges are HSE06's at r²SCAN's lattice, with the valence edge raised as spin–orbit coupling raises r²SCAN's. The code is our DFT code, but for the channel's lattice and spin–orbit shift and the glass's ε∞, which are VASP's.", "check_against_measurements": {"summary": "This method failed its check, against internal photoemission from one group on 12 channels and photoemission from seven groups on silicon. Between channels, a change in the insulator's conduction edge over the channel's valence edge was 0.68 eV off (root mean square), where 0.5 was allowed and predicting no change gives 0.70. A change of insulator was 0.69 eV off for electrons, against 0.64, and 0.87 for holes, against 0.92. Without silica, both were about twice as far off as predicting no change. Against internal photoemission, the conduction edges of insulators other than silica lay 0.5 eV too low on silicon, on average, and 0.5 eV too high on germanium. Barriers for holes were 0.7 eV too high on average, and Al₂O₃'s and HfO₂'s on silicon 0.9 to 2.3 eV too high. Nine of the alloy channels weren't compared, SiGe among them. The channel's gap, which the barrier for electrons subtracts, is unchecked, as are the density, the permittivity and the bonds.", "properties": {}}, "caveats": ["The potential feels no long-range field, and it sets where the ions near the interface end up, and so the interface's dipole. Melting eight pairs again in r²SCAN moved their mean barriers by up to 0.7 eV, and the standard errors leave that out.", "A stack has a gap if r²SCAN gives it over 0.3 eV at its one k-point. The others are averaged in, and the mean is unsound if they are the majority.", "By our own rule, a cell is partly crystallised if its cations' strongest Bragg peak is over half a perfect crystal's. Glassy ones have 0.15 to 0.4 of it, and some lie between.", "The hybrid's gaps of these glasses can miss those of real films by about 2 eV either way. Silica's is 9.9 eV against a measured 8.9 (Afanas'ev and Stesmans, 2000)."], "this_stack": {"electron_barrier_ev": 1.248, "hole_barrier_ev": 1.937, "r2scan_gap_at_one_k_point_ev": 1.982}, "mean_of_all_stacks": {"electron_barrier_ev": 0.818, "hole_barrier_ev": 2.365, "percent_with_a_gap": 100.0}, "partly_crystallised": false, "strongest_bragg_peak_of_the_cations": 0.216, "mean_atom_of_the_channel_faces": {"bonds_to_insulator_anions": 2.062, "bonds_to_insulator_cations": 0.188, "bonds_along_the_face": 0.0, "share_with_under_four_bonds": 0.0}, "largest_force_left_ev_angstrom": 0.384, "quench_ps": 14.1, "structure_from_learned_potential": {"lattice_angstrom": [[11.355, 0.0, 0.0], [0.0, 11.355, 0.0], [0.0, 0.0, 33.109]], "sites_fractional": [["Ga", 0.0164, 0.0212, 0.4358], ["In", 0.2439, 0.2338, 0.4404], ["Ga", 0.9681, 0.4821, 0.4233], ["In", 0.2654, 0.7524, 0.4413], ["Ga", 0.5347, 0.0391, 0.4244], ["In", 0.7536, 0.2472, 0.4188], ["Ga", 0.5127, 0.5297, 0.4186], ["In", 0.7399, 0.7379, 0.4329], ["P", 0.1161, 0.3678, 0.3908], ["P", 0.3852, 0.136, 0.3879], ["P", 0.1168, 0.8707, 0.3947], ["P", 0.3802, 0.6439, 0.3831], ["P", 0.6095, 0.3767, 0.3822], ["P", 0.8989, 0.122, 0.3848], ["P", 0.6188, 0.8768, 0.3876], ["P", 0.8767, 0.6286, 0.3837], ["Ga", 0.0067, 0.2522, 0.3432], ["In", 0.2495, 0.9975, 0.347], ["Ga", 0.0036, 0.7522, 0.3452], ["In", 0.2473, 0.4988, 0.3453], ["Ga", 0.4954, 0.2503, 0.3417], ["In", 0.7541, 0.9996, 0.3434], ["Ga", 0.5027, 0.759, 0.342], ["In", 0.749, 0.5002, 0.341], ["P", 0.1144, 0.125, 0.3001], ["P", 0.3856, 0.375, 0.3001], ["P", 0.1144, 0.625, 0.3001], ["P", 0.3856, 0.875, 0.3001], ["P", 0.6144, 0.125, 0.3001], ["P", 0.8856, 0.375, 0.3001], ["P", 0.6144, 0.625, 0.3001], ["P", 0.8856, 0.875, 0.3001], ["Ga", 0.0, 0.0, 0.2572], ["In", 0.25, 0.25, 0.2572], ["Ga", 0.0, 0.5, 0.2572], ["In", 0.25, 0.75, 0.2572], ["Ga", 0.5, 0.0, 0.2572], ["In", 0.75, 0.25, 0.2572], ["Ga", 0.5, 0.5, 0.2572], ["In", 0.75, 0.75, 0.2572], ["P", 0.1144, 0.375, 0.2143], ["P", 0.3856, 0.125, 0.2143], ["P", 0.1144, 0.875, 0.2143], ["P", 0.3856, 0.625, 0.2143], ["P", 0.6144, 0.375, 0.2143], ["P", 0.8856, 0.125, 0.2143], ["P", 0.6144, 0.875, 0.2143], ["P", 0.8856, 0.625, 0.2143], ["Ga", 0.0, 0.25, 0.1715], ["In", 0.25, 0.0, 0.1715], ["Ga", 0.0, 0.75, 0.1715], ["In", 0.25, 0.5, 0.1715], ["Ga", 0.5, 0.25, 0.1715], ["In", 0.75, 0.0, 0.1715], ["Ga", 0.5, 0.75, 0.1715], ["In", 0.75, 0.5, 0.1715], ["P", 0.1144, 0.125, 0.1286], ["P", 0.3856, 0.375, 0.1286], ["P", 0.1144, 0.625, 0.1286], ["P", 0.3856, 0.875, 0.1286], ["P", 0.6144, 0.125, 0.1286], ["P", 0.8856, 0.375, 0.1286], ["P", 0.6144, 0.625, 0.1286], ["P", 0.8856, 0.875, 0.1286], ["Ga", 0.0019, 0.9978, 0.0846], ["In", 0.2565, 0.241, 0.0856], ["Ga", 0.9934, 0.4991, 0.0876], ["In", 0.246, 0.7576, 0.0843], ["Ga", 0.4992, 0.9962, 0.0864], ["In", 0.7531, 0.2545, 0.083], ["Ga", 0.5007, 0.501, 0.0861], ["In", 0.7486, 0.753, 0.0858], ["P", 0.1053, 0.3634, 0.0481], ["P", 0.3792, 0.1037, 0.0426], ["P", 0.113, 0.879, 0.0373], ["P", 0.3876, 0.6302, 0.0432], ["P", 0.6131, 0.3853, 0.0404], ["P", 0.8901, 0.1181, 0.0402], ["P", 0.6102, 0.8736, 0.0417], ["P", 0.8745, 0.6166, 0.0452], ["Ga", 0.0273, 0.2257, 0.9996], ["In", 0.2489, 0.989, 0.9861], ["Ga", 0.9976, 0.7296, 0.0041], ["In", 0.2302, 0.507, 0.0141], ["Ga", 0.5052, 0.2328, 0.0081], ["In", 0.7243, 0.0209, 0.0012], ["Ga", 0.4856, 0.7626, 0.996], ["In", 0.7103, 0.5483, 0.9955], ["O", 0.0779, 0.8153, 0.7062], ["Ti", 0.2068, 0.8586, 0.5452], ["O", 0.9758, 0.6376, 0.8378], ["O", 0.423, 0.1348, 0.7141], ["Ti", 0.7652, 0.2004, 0.6291], ["O", 0.5044, 0.3971, 0.7127], ["O", 0.1076, 0.7193, 0.9086], ["O", 0.9193, 0.1808, 0.6647], ["O", 0.1674, 0.2535, 0.6479], ["Ti", 0.8339, 0.8694, 0.5056], ["O", 0.0167, 0.0666, 0.7707], ["O", 0.1278, 0.8473, 0.8471], ["O", 0.4331, 0.5643, 0.7721], ["O", 0.3455, 0.6318, 0.9357], ["Ti", 0.4115, 0.5357, 0.5976], ["O", 0.5645, 0.2592, 0.8573], ["O", 0.9059, 0.4595, 0.7815], ["Ti", 0.7889, 0.9249, 0.8345], ["O", 0.1401, 0.7537, 0.5817], ["O", 0.4354, 0.1347, 0.5522], ["O", 0.1087, 0.9678, 0.5298], ["O", 0.6499, 0.5835, 0.8863], ["O", 0.8193, 0.8116, 0.8767], ["Ti", 0.2881, 0.522, 0.7917], ["O", 0.485, 0.4472, 0.9064], ["O", 0.1832, 0.4547, 0.7583], ["O", 0.7868, 0.4961, 0.5254], ["O", 0.2364, 0.9591, 0.9203], ["O", 0.3658, 0.86, 0.7705], ["Ti", 0.1918, 0.6058, 0.9329], ["Ti", 0.7147, 0.4596, 0.4819], ["O", 0.9025, 0.7574, 0.4701], ["Y", 0.466, 0.7544, 0.8224], ["O", 0.2677, 0.6449, 0.7275], ["O", 0.4438, 0.6792, 0.6198], ["O", 0.4255, 0.7767, 0.4702], ["Ti", 0.9286, 0.0151, 0.6639], ["Y", 0.3763, 0.2859, 0.6667], ["Ti", 0.4034, 0.0241, 0.5861], ["O", 0.7201, 0.3177, 0.9128], ["O", 0.6865, 0.1517, 0.5818], ["O", 0.1672, 0.7489, 0.4978], ["O", 0.3424, 0.1291, 0.6253], ["O", 0.3387, 0.3911, 0.8255], ["O", 0.5779, 0.6549, 0.9663], ["Y", 0.3874, 0.1863, 0.8397], ["O", 0.6117, 0.1501, 0.9775], ["Ti", 0.2454, 0.9459, 0.81], ["O", 0.2035, 0.4355, 0.9542], ["Ti", 0.4282, 0.5461, 0.7159], ["Ti", 0.2613, 0.2869, 0.947], ["O", 0.032, 0.5635, 0.5461], ["O", 0.2504, 0.5347, 0.592], ["O", 0.7216, 0.8188, 0.6043], ["Ti", 0.25, 0.7999, 0.7324], ["Ti", 0.0204, 0.6686, 0.5032], ["O", 0.6452, 0.5814, 0.451], ["Ti", 0.1139, 0.6762, 0.853], ["O", 0.0474, 0.4268, 0.6068], ["O", 0.8199, 0.7134, 0.7009], ["O", 0.5023, 0.7866, 0.8941], ["O", 0.1948, 0.5311, 0.8797], ["O", 0.9134, 0.6454, 0.6237], ["O", 0.0395, 0.4023, 0.69], ["Ti", 0.4349, 0.406, 0.5004], ["O", 0.881, 0.7804, 0.9695], ["Ti", 0.9948, 0.9155, 0.7522], ["Ti", 0.1736, 0.1085, 0.622], ["O", 0.1492, 0.8767, 0.771], ["O", 0.6827, 0.8318, 0.4867], ["O", 0.3188, 0.8529, 0.6856], ["O", 0.7007, 0.041, 0.8551], ["O", 0.1018, 0.0209, 0.661], ["O", 0.446, 0.5009, 0.5439], ["Ti", 0.8469, 0.5514, 0.7412], ["O", 0.4594, 0.0568, 0.8981], ["O", 0.0516, 0.1265, 0.5864], ["O", 0.75, 0.0106, 0.7819], ["O", 0.8954, 0.8444, 0.7857], ["O", 0.5591, 0.9191, 0.724], ["O", 0.648, 0.1326, 0.4505], ["Ti", 0.1513, 0.5115, 0.7073], ["O", 0.0472, 0.283, 0.823], ["Y", 0.7226, 0.8288, 0.7474], ["Ti", 0.0003, 0.1304, 0.8198], ["O", 0.2945, 0.4609, 0.6867], ["O", 0.9339, 0.2194, 0.524], ["Y", 0.1677, 0.8365, 0.6425], ["Ti", 0.6538, 0.3335, 0.7135], ["O", 0.8823, 0.9549, 0.7112], ["Ti", 0.8736, 0.7771, 0.5973], ["Ti", 0.5116, 0.6273, 0.91], ["Ti", 0.5012, 0.8744, 0.5025], ["O", 0.5317, 0.9649, 0.6172], ["O", 0.4207, 0.5965, 0.8574], ["O", 0.3775, 0.8882, 0.5423], ["O", 0.1262, 0.112, 0.4584], ["Ti", 0.8628, 0.8751, 0.9269], ["O", 0.6115, 0.9649, 0.5411], ["O", 0.9153, 0.9923, 0.4804], ["O", 0.1586, 0.0708, 0.8472], ["O", 0.2312, 0.6574, 0.8119], ["O", 0.7498, 0.6387, 0.772], ["O", 0.998, 0.9565, 0.9277], ["O", 0.3042, 0.2867, 0.8941], ["Ti", 0.9065, 0.3643, 0.8256], ["O", 0.662, 0.8081, 0.8159], ["O", 0.949, 0.2811, 0.9565], ["O", 0.0344, 0.5567, 0.4661], ["O", 0.1204, 0.6366, 0.6551], ["O", 0.8557, 0.3211, 0.6111], ["O", 0.8362, 0.3972, 0.4489], ["O", 0.3923, 0.294, 0.9744], ["O", 0.9607, 0.8586, 0.6372], ["O", 0.4044, 0.876, 0.9659], ["Ti", 0.8692, 0.3835, 0.9261], ["Ti", 0.1064, 0.5809, 0.5993], ["O", 0.406, 0.4924, 0.4573], ["Ti", 0.963, 0.7041, 0.6791], ["O", 0.8414, 0.211, 0.8215], ["O", 0.6822, 0.2467, 0.7581], ["O", 0.1209, 0.6357, 0.9852], ["Ti", 0.4541, 0.028, 0.7494], ["O", 0.9397, 0.0056, 0.8518], ["O", 0.454, 0.4105, 0.6256], ["O", 0.3361, 0.2856, 0.4912], ["Ti", 0.6809, 0.9773, 0.5906], ["Y", 0.5909, 0.1482, 0.517], ["O", 0.7865, 0.0292, 0.6354], ["O", 0.734, 0.4356, 0.836], ["O", 0.3546, 0.8952, 0.8494], ["O", 0.8301, 0.5127, 0.952], ["O", 0.761, 0.4493, 0.7108], ["O", 0.9075, 0.7586, 0.5426], ["O", 0.5977, 0.35, 0.4953], ["O", 0.4779, 0.0101, 0.4763], ["Y", 0.7832, 0.6377, 0.8379], ["Ti", 0.688, 0.1423, 0.8007], ["O", 0.6588, 0.2469, 0.6666], ["O", 0.7482, 0.9837, 0.94], ["O", 0.8517, 0.9752, 0.5549], ["Ti", 0.3967, 0.9144, 0.9063], ["Ti", 0.0142, 0.3162, 0.6471], ["Y", 0.5015, 0.8109, 0.6622], ["Ti", 0.9772, 0.0751, 0.5376], ["Y", 0.6367, 0.1321, 0.9098], ["Ti", 0.3431, 0.4564, 0.8761], ["O", 0.3096, 0.0759, 0.7888], ["O", 0.1676, 0.168, 0.9742], ["O", 0.9323, 0.4197, 0.8779], ["O", 0.0004, 0.5998, 0.7211], ["Ti", 0.0992, 0.9591, 0.884], ["O", 0.5227, 0.6584, 0.7018], ["O", 0.2413, 0.9596, 0.5958], ["Ti", 0.6308, 0.4009, 0.8753], ["Y", 0.9283, 0.3919, 0.5543], ["O", 0.5271, 0.0997, 0.7949]]}, "structure_after_r2scan": {"lattice_angstrom": [[11.355, 0.0, 0.0], [0.0, 11.355, 0.0], [0.0, 0.0, 33.109]], "sites_fractional": [["Ga", 0.0148, 0.0156, 0.4296], ["In", 0.2258, 0.236, 0.4436], ["Ga", 0.9728, 0.4842, 0.4215], ["In", 0.2824, 0.7539, 0.4398], ["Ga", 0.547, 0.0434, 0.4233], ["In", 0.7672, 0.2515, 0.418], ["Ga", 0.5157, 0.5057, 0.4256], ["In", 0.7263, 0.7297, 0.4354], ["P", 0.1139, 0.3634, 0.3891], ["P", 0.384, 0.14, 0.3915], ["P", 0.1285, 0.871, 0.3936], ["P", 0.3889, 0.6283, 0.3873], ["P", 0.6156, 0.3733, 0.3821], ["P", 0.901, 0.1209, 0.3808], ["P", 0.6157, 0.8728, 0.3875], ["P", 0.8771, 0.636, 0.3862], ["Ga", 0.0063, 0.2519, 0.341], ["In", 0.2553, 0.003, 0.3467], ["Ga", 0.0049, 0.7548, 0.3453], ["In", 0.2485, 0.4973, 0.3458], ["Ga", 0.4949, 0.2505, 0.3428], ["In", 0.7505, 0.9964, 0.3432], ["Ga", 0.5001, 0.7533, 0.343], ["In", 0.7516, 0.5042, 0.3422], ["P", 0.1144, 0.125, 0.3001], ["P", 0.3856, 0.375, 0.3001], ["P", 0.1144, 0.625, 0.3001], ["P", 0.3856, 0.875, 0.3001], ["P", 0.6144, 0.125, 0.3001], ["P", 0.8856, 0.375, 0.3001], ["P", 0.6144, 0.625, 0.3001], ["P", 0.8856, 0.875, 0.3001], ["Ga", 0.0, 0.0, 0.2572], ["In", 0.25, 0.25, 0.2572], ["Ga", 0.0, 0.5, 0.2572], ["In", 0.25, 0.75, 0.2572], ["Ga", 0.5, 0.0, 0.2572], ["In", 0.75, 0.25, 0.2572], ["Ga", 0.5, 0.5, 0.2572], ["In", 0.75, 0.75, 0.2572], ["P", 0.1144, 0.375, 0.2143], ["P", 0.3856, 0.125, 0.2143], ["P", 0.1144, 0.875, 0.2143], ["P", 0.3856, 0.625, 0.2143], ["P", 0.6144, 0.375, 0.2143], ["P", 0.8856, 0.125, 0.2143], ["P", 0.6144, 0.875, 0.2143], ["P", 0.8856, 0.625, 0.2143], ["Ga", 0.0, 0.25, 0.1715], ["In", 0.25, 0.0, 0.1715], ["Ga", 0.0, 0.75, 0.1715], ["In", 0.25, 0.5, 0.1715], ["Ga", 0.5, 0.25, 0.1715], ["In", 0.75, 0.0, 0.1715], ["Ga", 0.5, 0.75, 0.1715], ["In", 0.75, 0.5, 0.1715], ["P", 0.1144, 0.125, 0.1286], ["P", 0.3856, 0.375, 0.1286], ["P", 0.1144, 0.625, 0.1286], ["P", 0.3856, 0.875, 0.1286], ["P", 0.6144, 0.125, 0.1286], ["P", 0.8856, 0.375, 0.1286], ["P", 0.6144, 0.625, 0.1286], ["P", 0.8856, 0.875, 0.1286], ["Ga", 0.0013, 0.9973, 0.084], ["In", 0.2553, 0.2416, 0.0851], ["Ga", 0.9951, 0.498, 0.0868], ["In", 0.2462, 0.7554, 0.0837], ["Ga", 0.4988, 0.996, 0.0857], ["In", 0.7521, 0.2548, 0.0834], ["Ga", 0.5004, 0.502, 0.0858], ["In", 0.7499, 0.7523, 0.0854], ["P", 0.1082, 0.367, 0.046], ["P", 0.3772, 0.1023, 0.0416], ["P", 0.1121, 0.8759, 0.0362], ["P", 0.3885, 0.6304, 0.0416], ["P", 0.6138, 0.3863, 0.0402], ["P", 0.8888, 0.1209, 0.0399], ["P", 0.6116, 0.8741, 0.0405], ["P", 0.8768, 0.617, 0.0439], ["Ga", 0.0233, 0.2304, 0.9991], ["In", 0.2476, 0.9858, 0.9851], ["Ga", 0.0012, 0.7255, 0.0009], ["In", 0.2409, 0.5005, 0.009], ["Ga", 0.5002, 0.2374, 0.0083], ["In", 0.7217, 0.0267, 0.0005], ["Ga", 0.4867, 0.7644, 0.9949], ["In", 0.7105, 0.55, 0.9953], ["O", 0.0734, 0.8322, 0.7026], ["Ti", 0.2036, 0.8735, 0.5403], ["O", 0.9862, 0.6515, 0.8342], ["O", 0.4072, 0.1292, 0.7075], ["Ti", 0.7628, 0.2084, 0.6316], ["O", 0.4879, 0.3961, 0.7153], ["O", 0.1145, 0.7181, 0.9063], ["O", 0.9088, 0.1872, 0.6667], ["O", 0.1463, 0.2505, 0.6449], ["Ti", 0.8397, 0.8656, 0.5094], ["O", 0.0224, 0.0697, 0.7696], ["O", 0.1262, 0.8644, 0.8468], ["O", 0.4187, 0.5704, 0.7729], ["O", 0.3436, 0.6012, 0.9317], ["Ti", 0.4134, 0.525, 0.595], ["O", 0.5708, 0.2567, 0.8525], ["O", 0.9038, 0.4801, 0.7815], ["Ti", 0.7699, 0.9237, 0.8313], ["O", 0.1497, 0.7625, 0.576], ["O", 0.4703, 0.1694, 0.5401], ["O", 0.086, 0.9612, 0.5261], ["O", 0.6503, 0.5882, 0.8834], ["O", 0.8239, 0.8225, 0.8742], ["Ti", 0.2976, 0.5269, 0.8057], ["O", 0.497, 0.4428, 0.9071], ["O", 0.18, 0.4696, 0.7736], ["O", 0.7981, 0.48, 0.5285], ["O", 0.2424, 0.973, 0.9189], ["O", 0.3569, 0.8662, 0.7649], ["Ti", 0.1871, 0.5941, 0.9286], ["Ti", 0.723, 0.445, 0.4853], ["O", 0.9216, 0.74, 0.4822], ["Y", 0.4505, 0.7525, 0.8214], ["O", 0.2442, 0.6458, 0.7235], ["O", 0.4552, 0.6743, 0.6087], ["O", 0.4385, 0.7776, 0.472], ["Ti", 0.9161, 0.0211, 0.6634], ["Y", 0.3507, 0.2831, 0.6656], ["Ti", 0.3975, 0.0652, 0.5725], ["O", 0.7236, 0.3176, 0.9087], ["O", 0.677, 0.1546, 0.5866], ["O", 0.1865, 0.7534, 0.4946], ["O", 0.3183, 0.177, 0.6048], ["O", 0.346, 0.3784, 0.8303], ["O", 0.5759, 0.6551, 0.964], ["Y", 0.3821, 0.1764, 0.8389], ["O", 0.6054, 0.1548, 0.9763], ["Ti", 0.242, 0.9503, 0.8062], ["O", 0.1884, 0.425, 0.9484], ["Ti", 0.4034, 0.54, 0.7171], ["Ti", 0.2567, 0.281, 0.9488], ["O", 0.0344, 0.5621, 0.5441], ["O", 0.2521, 0.5353, 0.59], ["O", 0.671, 0.8343, 0.6216], ["Ti", 0.2379, 0.8024, 0.7266], ["Ti", 0.0501, 0.6566, 0.4987], ["O", 0.6471, 0.5699, 0.4559], ["Ti", 0.1221, 0.6923, 0.8511], ["O", 0.0403, 0.4431, 0.6116], ["O", 0.82, 0.7221, 0.7066], ["O", 0.4837, 0.7775, 0.8911], ["O", 0.2007, 0.5307, 0.8722], ["O", 0.8707, 0.6397, 0.6332], ["O", 0.0325, 0.3919, 0.6985], ["Ti", 0.4376, 0.3403, 0.508], ["O", 0.8853, 0.7785, 0.966], ["Ti", 0.9903, 0.9214, 0.753], ["Ti", 0.1542, 0.1326, 0.6034], ["O", 0.1418, 0.8697, 0.7698], ["O", 0.6922, 0.8332, 0.4883], ["O", 0.3033, 0.8504, 0.6781], ["O", 0.7039, 0.0534, 0.8535], ["O", 0.0684, 0.0349, 0.6401], ["O", 0.4502, 0.4505, 0.5465], ["Ti", 0.8342, 0.5713, 0.7411], ["O", 0.4668, 0.0562, 0.8969], ["O", 0.0587, 0.1817, 0.5625], ["O", 0.7403, 0.0219, 0.7804], ["O", 0.8861, 0.8586, 0.788], ["O", 0.5508, 0.9204, 0.721], ["O", 0.6728, 0.1236, 0.4467], ["Ti", 0.137, 0.5008, 0.7223], ["O", 0.0501, 0.297, 0.8221], ["Y", 0.7163, 0.8453, 0.7456], ["Ti", 0.9998, 0.1466, 0.8175], ["O", 0.2688, 0.4444, 0.6953], ["O", 0.8754, 0.2251, 0.5126], ["Y", 0.1505, 0.8578, 0.6355], ["Ti", 0.6412, 0.3464, 0.7152], ["O", 0.8773, 0.9626, 0.7127], ["Ti", 0.8205, 0.7705, 0.6098], ["Ti", 0.5157, 0.6232, 0.9091], ["Ti", 0.5091, 0.8821, 0.5033], ["O", 0.4901, 0.9967, 0.6154], ["O", 0.4233, 0.5789, 0.8537], ["O", 0.3719, 0.9251, 0.5357], ["O", 0.0835, 0.1283, 0.4634], ["Ti", 0.8692, 0.8811, 0.9256], ["O", 0.6104, 0.9587, 0.5474], ["O", 0.9118, 0.9791, 0.4708], ["O", 0.1773, 0.0856, 0.8443], ["O", 0.2533, 0.6847, 0.8147], ["O", 0.7396, 0.6528, 0.7748], ["O", 0.0082, 0.9537, 0.9273], ["O", 0.3165, 0.2774, 0.898], ["Ti", 0.9076, 0.3758, 0.8231], ["O", 0.6504, 0.8261, 0.8157], ["O", 0.947, 0.2849, 0.955], ["O", 0.0673, 0.5509, 0.4606], ["O", 0.0996, 0.6657, 0.646], ["O", 0.8577, 0.321, 0.6103], ["O", 0.8452, 0.4027, 0.4479], ["O", 0.3772, 0.3142, 0.9813], ["O", 0.9327, 0.8534, 0.6398], ["O", 0.4019, 0.8718, 0.9636], ["Ti", 0.8687, 0.3874, 0.9239], ["Ti", 0.1098, 0.5875, 0.5962], ["O", 0.4273, 0.4303, 0.4622], ["Ti", 0.9607, 0.7084, 0.6781], ["O", 0.8459, 0.2217, 0.816], ["O", 0.6723, 0.2614, 0.7595], ["O", 0.1235, 0.6296, 0.9812], ["Ti", 0.444, 0.0285, 0.7454], ["O", 0.9571, 0.0403, 0.8563], ["O", 0.4378, 0.4203, 0.6331], ["O", 0.2934, 0.2758, 0.4986], ["Ti", 0.6429, 0.9905, 0.5991], ["Y", 0.6691, 0.1362, 0.5159], ["O", 0.7776, 0.0343, 0.6359], ["O", 0.7349, 0.4401, 0.8332], ["O", 0.3566, 0.9104, 0.8457], ["O", 0.8226, 0.5142, 0.9496], ["O", 0.7441, 0.4681, 0.7131], ["O", 0.8597, 0.7802, 0.5576], ["O", 0.6206, 0.3236, 0.4962], ["O", 0.5035, 0.0129, 0.4758], ["Y", 0.7946, 0.6364, 0.8385], ["Ti", 0.677, 0.1521, 0.8011], ["O", 0.6585, 0.2599, 0.6686], ["O", 0.7548, 0.9912, 0.9395], ["O", 0.8444, 0.0122, 0.5381], ["Ti", 0.394, 0.9188, 0.9044], ["Ti", 0.0052, 0.3269, 0.651], ["Y", 0.4887, 0.8012, 0.6549], ["Ti", 0.9712, 0.0952, 0.5142], ["Y", 0.6409, 0.1345, 0.9096], ["Ti", 0.3481, 0.4452, 0.8815], ["O", 0.3051, 0.0791, 0.783], ["O", 0.1621, 0.1648, 0.9741], ["O", 0.9289, 0.4341, 0.8757], ["O", 0.9993, 0.604, 0.7199], ["Ti", 0.0992, 0.9834, 0.8813], ["O", 0.4863, 0.6517, 0.6959], ["O", 0.2321, 0.9856, 0.588], ["Ti", 0.6318, 0.3984, 0.8714], ["Y", 0.9434, 0.3765, 0.5543], ["O", 0.5206, 0.1022, 0.7909]]}, "definitions": "The barrier for holes is the channel's valence edge less the insulator's, and that for electrons is the insulator's conduction edge less the channel's. By our own rule, the glass's valence edge passes over one filled level for every 20 anions, which in oxides usually puts it 0.2 to 0.7 eV under the highest, and with nitrogen can put it further. Its conduction edge passes over up to as many empty levels that are spread over fewer than ten atoms.", "run_times": ["r²SCAN and HSE06 on the channel's crystal in our DFT code (8 atoms): 85 s on 16 vCPUs (Intel Xeon).", "melt, quench and vibrations of the glass with PET-MAD, 6 runs (116 atoms): 1,840 to 1,941 s each on 4 vCPUs (AMD EPYC).", "r²SCAN relaxation of the glass in our DFT code, 6 runs (116 atoms): 172 to 366 s each on 16 vCPUs (AMD EPYC).", "levels of the glass in our DFT code, once with HSE06 and twice with dielectric-dependent PBE0, 6 runs (116 atoms): 298 to 775 s each on 16 vCPUs (AMD EPYC, Intel Xeon).", "melt and quench of the insulator on the channel with PET-MAD, 10 runs (245 atoms): 1,156 to 2,192 s each on 16 vCPUs (AMD EPYC).", "r²SCAN relaxation of the stack in our DFT code, 10 runs (245 atoms): 227 to 629 s each on 16 vCPUs (AMD EPYC, Intel Xeon)."]}